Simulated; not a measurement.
{"formula": "K2FeO3", "space_group": "C2/c", "property": "magnetic ordering temperature, exchange couplings and magnons", "method": {"name": "r²SCAN linear response, with a classical Monte Carlo", "program": "The DFT code and UppASD 6.0.2"}, "notes": ["The spins are turned slightly, with all the electrons free to relax, and the energy is mapped on E = −Σ J e·e over pairs of unit vectors, so a positive J favours parallel spins.", "The magnons are from linear spin-wave theory without anisotropy.", "The response leaves out the U with which the crystal was relaxed.", "The Curie–Weiss temperature is much rougher than an ordering temperature, and can have the wrong sign where couplings compete.", "A coupling's neighbours are the number of such pairs that an atom of its first site has, on average.", "With the same couplings, quantum spins S would have mean-field and Curie–Weiss temperatures (S + 1)/S times as large as these classical ones.", "An element's sites are numbered as they come in the structure.", "The remaining notes are on the crystal's structure and ground state.", "In our tests on oxides, the gap in r²SCAN with a U missed measured ones by 0.5 eV on average, and was about as often too wide as too narrow.", "r²SCAN+U can choose the wrong magnetic order, or give one to a crystal that really has none."], "caution": "Some of these results are doubtful; see the notes after them.", "structure": {"cell": {"a": 9.822, "b": 7.094, "c": 5.26, "beta": 91.3}, "sites": [["K", "8f", 0.1584, 0.1456, 0.2296], ["Fe", "4e", 0, 0.5808, 0.25], ["O", "4e", 0, 0.8331, 0.25], ["O", "8f", 0.1234, 0.4611, 0.4966]], "relaxed_in": "r²SCAN+U (U = 2.5 eV on Fe)", "starting_structure": "a calculated one from the Alexandria database"}, "values": {"neel_temperature_K": 60, "mean_field_temperature_K": 378, "curie_weiss_temperature_K": -387, "model_keeps_the_order": true, "magnon_bandwidth_meV": 50, "fastest_magnon_speed_km_per_s": 20, "slowest_magnon_speed_km_per_s": 2.2, "mean_spins_with_what_they_induce_μB": {"Fe": 3.89}, "chief_couplings": [{"pair": "Fe–Fe", "distance_Å": 2.87, "neighbours": 2, "spins": "opposed", "J_meV": -48.6}, {"pair": "Fe–Fe", "distance_Å": 5.26, "neighbours": 2, "spins": "parallel", "J_meV": -0.5}, {"pair": "Fe–Fe", "distance_Å": 6.11, "neighbours": 2, "spins": "opposed", "J_meV": -0.2}, {"pair": "Fe–Fe", "distance_Å": 6.5, "neighbours": 2, "spins": "opposed", "J_meV": -0.49}]}, "ground_state": {"method": "r²SCAN+U", "program": "dft", "energy_above_hull_meV_per_atom": 13, "magnetic_order": "antiferromagnetic"}, "notes_on_the_results": {"notes": ["In this calculation it is an insulator. The moment on O1 (0.34 μB) counts as induced, and not as a spin. Induced moments are by Hirshfeld's partitioning.", "All of one atom's couplings add up to: Fe +97.7 meV. In such a sum each counts as positive where it favours this order. The model fades them out between 7 and 14 Å, and each sum is of the faded ones, though the chief couplings are given whole. In the model, parallel spins lie 99 meV per spin above this order, with the structure held.", "In the model this order is stable against every small turn, so no spiral, canting or other order lies lower.", "In one direction its order has next to no stiffness, since its layers or chains are hardly coupled or since couplings cancel, and a lone layer or chain of such spins never quite orders. So the Monte Carlo's figure is only an estimate: the temperature at which the order spreads across the finite sample that was simulated, or across one of its layers. Whether and where the real crystal orders would depend on its anisotropy and on quantum fluctuations, which are left out.", "The response is on a k-mesh of 105 points, with a smearing of 0.05 eV.", "For Cr, Mn, Fe and Ni, r²SCAN's couplings are usually too strong (judging by Alaei et al., arXiv:2504.15764). Classical spins order too low, which partly hides that in the temperature."]}, "run_times": {"this_property": ["r²SCAN single point (12 atoms, 80 k-points, spin-polarised, light settings): 50 s on 4 vCPUs (Intel Xeon).", "r²SCAN single point with exchange couplings (12 atoms, 105 k-points, spin-polarised): 2.6 min on 16 vCPUs (Intel Xeon).", "UppASD, classical Heisenberg Monte Carlo temperature scan with the model's ground state and spin waves (2 spins and 126 couplings per cell, supercells of some thousands of spins): 75 s on 2 vCPUs (AMD EPYC).", "UppASD, classical Heisenberg Monte Carlo temperature scan with the model's ground state and spin waves, repeated with runs 16 times as long (2 spins and 126 couplings per cell, supercells of some thousands of spins): 5.5 min on 4 vCPUs (AMD EPYC).", "Together these used 69 vCPU-minutes."]}}